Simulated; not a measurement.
{"material": "amorphous Si₈₄Al₁₀P₆ oxide", "nominal_atomic_percent": {"Al": 3.36, "O": 66.44, "P": 2.01, "Si": 28.19}, "how_its_cells_were_made": "The learned potential PET-MAD-S 1.6 cooled 6 melts of about 100 atoms (starting temperature 4300 to 4500 K) at 95 to 99 K/ps, with its pressure corrected to DFT's, to 45% of their starting temperature, and then to 300 K in a few ps. VASP, in r²SCAN+rVV10 without spin, then relaxed each glass's atoms and volume at 0 K. Springs kept the hot anions from pairing. So fast a quench leaves more disorder than a real glass has, and the composition may really crystallise or unmix.", "cell": "Number 5 of 6. One cell's values scatter about the glass's.", "atoms_in_the_cell": {"Al": 4, "O": 67, "P": 2, "Si": 28}, "structure": {"method": "A learned potential's quench, last relaxed in r²SCAN+rVV10 by our DFT code.", "cubic_cell_side_angstrom": 11.454, "positions_angstrom": {"Al": [[10.79, 11.31, 9.67], [2.14, 7.65, 7.22], [4.04, 5.34, 3.3], [0.3, 3.69, 6.82]], "O": [[1.03, 5.55, 4.34], [7.7, 8.88, 0.67], [1.71, 6.34, 8.36], [9.94, 4.93, 4.16], [6.49, 9.85, 8.79], [7.47, 5.56, 4.08], [9.82, 1.24, 9.75], [8.15, 2.15, 0.09], [1.63, 8.01, 2.86], [2.45, 10.78, 10.27], [10.06, 3.57, 7.19], [8.36, 3.92, 2.15], [4.95, 0.35, 3.28], [3.16, 1.86, 10.32], [10.85, 7.51, 4.29], [0.63, 10.6, 1.41], [3.66, 11.37, 5.48], [10.38, 2.48, 1.53], [5.64, 7.25, 8.2], [9.89, 6.84, 11.06], [9.65, 5.59, 8.81], [5.05, 0.15, 9.95], [6.64, 7.63, 5.46], [2.94, 0.07, 7.89], [1.63, 3.77, 7.82], [5.51, 0.4, 7.34], [5.8, 5.35, 6.34], [2.68, 10.63, 3.15], [6.75, 6.49, 1.15], [5.26, 4.38, 2.6], [4.75, 9.35, 4.36], [2.27, 4.39, 10.24], [0.83, 1.14, 2.9], [10.56, 8.53, 1.52], [4.3, 8.71, 9.9], [0.86, 3.22, 5.22], [2.81, 5.91, 2.12], [0.49, 11.23, 8.49], [8.37, 5.76, 6.53], [8.01, 11.09, 10.79], [0.34, 10.02, 3.95], [6.01, 4.16, 0.06], [5.06, 8.5, 0.98], [3.02, 4.16, 4.2], [5.75, 2.03, 1.46], [1.46, 8.19, 5.64], [1.92, 9.04, 8.25], [9.36, 10.79, 1.52], [0.55, 6.45, 1.22], [7.28, 1.18, 9.04], [4.69, 6.79, 3.88], [4.02, 5.02, 8.31], [3.62, 6.96, 6.58], [10.67, 10.05, 10.78], [7.49, 5.85, 10.22], [0.98, 3.67, 2.77], [6.63, 11.07, 1.55], [4.45, 9.48, 7.3], [1.25, 2.48, 0.48], [9.48, 4.32, 11.2], [10.98, 5.69, 6.43], [4.8, 6.39, 10.91], [3.58, 3.46, 0.89], [6.71, 8.34, 3.03], [9.38, 6.29, 2.12], [4.03, 0.16, 0.81], [2.61, 7.75, 0.48]], "P": [[1.52, 4.08, 4.15], [1.92, 7.04, 1.69]], "Si": [[4.15, 11.05, 6.97], [9.1, 5.63, 10.32], [10.67, 10.01, 0.92], [6.56, 8.06, 1.47], [0.74, 8.47, 4.27], [7.06, 6.06, 5.6], [10.41, 7.01, 1.11], [3.64, 0.35, 10.68], [5.32, 0.53, 1.73], [0.49, 2.37, 1.89], [5.64, 8.02, 4.22], [7.92, 10.48, 0.81], [2.56, 3.1, 11.16], [4.02, 10.75, 4.05], [2.4, 4.92, 8.67], [10.97, 5.99, 4.81], [8.7, 5.18, 3.11], [9.09, 3.21, 0.87], [4.16, 7.85, 11.25], [8.32, 1.14, 10.28], [6.15, 0.03, 8.79], [1.14, 10.99, 2.89], [5.26, 8.79, 8.54], [5.15, 3.51, 1.29], [9.62, 5.11, 7.28], [4.74, 6.13, 7.35], [6.25, 5.72, 11.26], [1.93, 10.55, 8.71]]}}, "density": {"method": "The volume that VASP's r²SCAN+rVV10 gave after the learned potential's quench.", "known_error": "It was 4% from the measured density (root mean square) in 45 oxide glasses and dense films.", "g_per_cm3": 2.24}, "thermal_conductivity": {"method": "Calculated by the harmonic theory of Allen and Feldman, in r²SCAN+rVV10 without spin, by our plane-wave PAW DFT code. That relaxed the cell's atoms again at its volume, to 0.003 eV/Å, and found its force constants by perturbation theory, at 500 eV and Γ. They were interpolated to 4×4×4 wavevectors, with the long-ranged forces of the Born charges. A mode's diffusivity sums its couplings to the others by the heat flux, and we gave that sum's delta function a Gaussian's standard deviation of 1.5 meV, which is four spacings of the lower half of the modes. The modes have Bose–Einstein statistics, and the structure is frozen at every temperature. Anharmonicity, the long free paths of sound waves, any electrons' heat and a film's interfaces are left out.", "known_error": "It usually reads low, and it failed its check on films. For about 55 bulk oxide glasses at room temperature, it gave a median 0.8 of the measured value, and 0.65 to 1.1 for eight in ten. About a quarter of those were measured as diffusivities, which we multiplied by our own heat capacities. For 19 oxide and nitride films the median was 0.8 too, but that range was 0.5 to 1.6, and it predicted the changes between one laboratory's films no better than assuming none. In–Zn and In–Ga–Zn oxides read 0.45 to 0.75, and no oxide of Hf or Zr could be checked. Other temperatures are nearly unchecked, and the cold values can be much lower still, as Si₃N₄'s was at 100 K.", "at_300_k_w_per_m_k": 0.845, "along_x_y_and_z_at_300_k_w_per_m_k": [0.898, 0.797, 0.84], "by_temperature_w_per_m_k": {"100 K": 0.41, "150 K": 0.576, "200 K": 0.693, "250 K": 0.779, "300 K": 0.845, "400 K": 0.937, "500 K": 0.996, "600 K": 1.03}}, "dielectric_response": {"method": "Perturbation theory in r²SCAN+rVV10 by our DFT code, on a shifted 2×2×2 mesh, with the ions' part from the harmonic modes at Γ. One soft mode can dominate that part in a cell.", "known_error": "These weren't themselves checked against measurements. In 356 oxide cells both constants were a median 2% above those of a method in VASP, whose static constant erred by about 25% against measured oxides. That one was 1.6 to 1.8 times too high for five of nine films with much La or Zr, and only 0.4 to 0.6 of the four highest measured constants, those of Nb₂O₅, SrTa₂O₆, LaLuO₃ and a bismuth borate.", "electronic_dielectric_constant": 2.16, "static_dielectric_constant": 4.04, "mean_born_charges_e": {"Al": 2.58, "O": -1.58, "P": 3.47, "Si": 3.16}}, "run_times": ["r²SCAN+rVV10 relaxation, perturbation theory with a field and Allen–Feldman sums in our DFT code (101 atoms): 698 s on 16 vCPUs (AMD EPYC)."]}